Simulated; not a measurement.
{"formula": "LaAuGe", "space_group": "P6_3mc", "property": "Bader charges", "method": {"name": "r²SCAN, with Bader's analysis of the density", "program": "our DFT code", "known_error": "In our tests on over 100 crystals, our DFT code's and VASP's mean charges of an element differed by 0.01 e in the median, and by about 0.3 e at most, in perchlorates, where our DFT code's match a calculation with all the electrons."}, "notes": ["A Bader charge is not an oxidation state: in a salt it's usually smaller, and in an alloy it also counts how the atoms share the space.", "Our own script averages the atoms' charges, and gives any maximum of the density on a bond between two like atoms of a non-metal or metalloid to those atoms.", "Electrons between the atoms, as in an electride, count as an atom's unless the density has a maximum there.", "The values leave out spin–orbit coupling."], "values": {"mean_charges_e": {"La": 1.65, "Au": -1.06, "Ge": -0.59}, "mean_basin_volumes_Å3": {"La": 22.1, "Au": 26.5, "Ge": 23.1}}, "structure": {"cell": {"a": 4.49, "c": 8.216}, "sites": [["La", "2a", 0, 0, 0], ["Au", "2b", "1/3", "2/3", 0.2389], ["Ge", "2b", "1/3", "2/3", 0.7719]], "relaxed_in": "r²SCAN", "starting_structure": "a measured one from the Crystallography Open Database"}, "ground_state": {"method": "r²SCAN", "program": "our DFT code", "energy_above_hull_meV_per_atom": 0, "magnetic_order": "none"}, "run_times": {"this_property": ["Our DFT code, r²SCAN single point with Bader charges (6 atoms, 726 k-points): 11 s on 4 vCPUs (AMD EPYC)."]}}